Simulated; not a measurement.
{"series": "Core levels after adsorption of PH3 on monoclinic ZrO₂(-111)", "what_changes": "how the surface is ended", "about": "These values are gathered from the members' own records, and the series may have further members that aren't given here. A pair of members is compared in the methods that have both. The methods disagree on it if two put it in opposite orders, each by more than any stated margin, and it's otherwise too close to tell if one is within that margin. Signs are counted likewise. A percentage is null where the mean size is within the margin. Agreement between methods doesn't show that they're right.", "quantities": [{"quantity": "P 2p3/2 binding energy from the clean face's vacuum level, in eV", "methods_and_checks": ["Plane-wave PAW DFT in VASP 6.6.1, as the difference of total energies with and without a core hole, corrected on a surface for the hole's periodic images. Each functional takes the same structure, which r²SCAN+rVV10 in our DFT code relaxed, mostly from a learned potential's proposal. Each element's binding energies are tied to one measured line, so the functionals' agreement on their size shows little, and it's their changes between members that test them. The runs have a frozen core, and on our test molecules r²SCAN's 2p shifts of Al, Si, P and S were on average 6 to 7% larger than all-electron PySCF's, by up to 0.6 eV, and some metals' were off by as large a share or more. A small shift whose initial- and final-state parts nearly cancel can be off by a larger one. A member with unlike atoms of an element gives the sort that its note names. Unless the quantity names an element, that atom can be of another element from one member to the next, as the one that binds comes first. Outside metals each face has its own zero, its vacuum level, so a change of binding energy between faces includes that of their potentials, and spectra wouldn't show it as it stands. Members can differ in their site and coverage, and their own records have the known errors."], "members": [{"member": "bare monoclinic ZrO₂(-111)", "note": "2p3/2 of P in PH3, bonded to 3 H, and to Zr of the surface; its sort is unchecked against measurements", "r²SCAN": 136.51, "HSE06": 136.59, "PBEsol": 136.45}, {"member": "hydroxylated monoclinic ZrO₂(-111), with 4.5 bridging OH per nm²", "note": "2p3/2 of P in PH3, bonded to 3 H, and to Zr of the surface; its sort is unchecked against measurements", "r²SCAN": 136.18, "HSE06": 136.24, "PBEsol": 136.1}], "agreement": {"margin": 0.1, "all methods": {"on_each_member's_sign": {"agree": 2, "disagree": 0}, "on_each_pair's_order": {"agree": 1, "disagree": 0}}, "HSE06 against r²SCAN": {"on_each_member's_sign": {"agree": 2, "disagree": 0}, "on_each_pair's_order": {"agree": 1, "disagree": 0}, "mean_difference": 0.07, "mean_absolute_difference_as_percent_of_the_mean_size": 0.1, "mean_absolute_difference_in_changes_between_members_as_percent_of_their_mean_size": 6.1}, "PBEsol against r²SCAN": {"on_each_member's_sign": {"agree": 2, "disagree": 0}, "on_each_pair's_order": {"agree": 1, "disagree": 0}, "mean_difference": -0.07, "mean_absolute_difference_as_percent_of_the_mean_size": 0.1, "mean_absolute_difference_in_changes_between_members_as_percent_of_their_mean_size": 6.1}}}, {"quantity": "shift from free PH3's P bonded to 3 H, in eV", "methods_and_checks": ["Plane-wave PAW DFT in VASP 6.6.1, as the difference of total energies with and without a core hole, corrected on a surface for the hole's periodic images. Each functional takes the same structure, which r²SCAN+rVV10 in our DFT code relaxed, mostly from a learned potential's proposal. Each element's binding energies are tied to one measured line, so the functionals' agreement on their size shows little, and it's their changes between members that test them. The runs have a frozen core, and on our test molecules r²SCAN's 2p shifts of Al, Si, P and S were on average 6 to 7% larger than all-electron PySCF's, by up to 0.6 eV, and some metals' were off by as large a share or more. A small shift whose initial- and final-state parts nearly cancel can be off by a larger one. A member with unlike atoms of an element gives the sort that its note names. Unless the quantity names an element, that atom can be of another element from one member to the next, as the one that binds comes first. Outside metals each face has its own zero, its vacuum level, so a change of binding energy between faces includes that of their potentials, and spectra wouldn't show it as it stands. Members can differ in their site and coverage, and their own records have the known errors."], "members": [{"member": "bare monoclinic ZrO₂(-111)", "note": "2p3/2 of P in PH3, bonded to 3 H, and to Zr of the surface; counted from free PH3's P bonded to 3 H; its sort is unchecked against measurements", "r²SCAN": -0.53, "HSE06": -0.45, "PBEsol": -0.59}, {"member": "hydroxylated monoclinic ZrO₂(-111), with 4.5 bridging OH per nm²", "note": "2p3/2 of P in PH3, bonded to 3 H, and to Zr of the surface; counted from free PH3's P bonded to 3 H; its sort is unchecked against measurements", "r²SCAN": -0.86, "HSE06": -0.8, "PBEsol": -0.94}], "agreement": {"margin": 0.1, "all methods": {"on_each_member's_sign": {"agree": 2, "disagree": 0}, "on_each_pair's_order": {"agree": 1, "disagree": 0}}, "HSE06 against r²SCAN": {"on_each_member's_sign": {"agree": 2, "disagree": 0}, "on_each_pair's_order": {"agree": 1, "disagree": 0}, "mean_difference": 0.07, "mean_absolute_difference_as_percent_of_the_mean_size": 10.1, "mean_absolute_difference_in_changes_between_members_as_percent_of_their_mean_size": 6.1}, "PBEsol against r²SCAN": {"on_each_member's_sign": {"agree": 2, "disagree": 0}, "on_each_pair's_order": {"agree": 1, "disagree": 0}, "mean_difference": -0.07, "mean_absolute_difference_as_percent_of_the_mean_size": 10.1, "mean_absolute_difference_in_changes_between_members_as_percent_of_their_mean_size": 6.1}}}, {"quantity": "shift from the substrate's own line, of a surface atom that the species has changed, in eV", "methods_and_checks": ["Plane-wave PAW DFT in VASP 6.6.1, as the difference of total energies with and without a core hole, corrected on a surface for the hole's periodic images. Each functional takes the same structure, which r²SCAN+rVV10 in our DFT code relaxed, mostly from a learned potential's proposal. Each element's binding energies are tied to one measured line, so the functionals' agreement on their size shows little, and it's their changes between members that test them. The runs have a frozen core, and on our test molecules r²SCAN's 2p shifts of Al, Si, P and S were on average 6 to 7% larger than all-electron PySCF's, by up to 0.6 eV, and some metals' were off by as large a share or more. A small shift whose initial- and final-state parts nearly cancel can be off by a larger one. A member with unlike atoms of an element gives the sort that its note names. Unless the quantity names an element, that atom can be of another element from one member to the next, as the one that binds comes first. Outside metals each face has its own zero, its vacuum level, so a change of binding energy between faces includes that of their potentials, and spectra wouldn't show it as it stands. Members can differ in their site and coverage, and their own records have the known errors."], "members": [{"member": "bare monoclinic ZrO₂(-111)", "note": "3d5/2 of surface Zr bonded to 6 O, and to P of the species; its sort is unchecked against measurements", "r²SCAN": 0.12, "HSE06": 0.13, "PBEsol": 0.1}, {"member": "hydroxylated monoclinic ZrO₂(-111), with 4.5 bridging OH per nm²", "note": "3d5/2 of surface Zr bonded to 6 O, and to P of the species; its sort is unchecked against measurements", "r²SCAN": -0.27, "HSE06": -0.29, "PBEsol": -0.25}], "agreement": {"margin": 0.1, "all methods": {"on_each_member's_sign": {"agree": 1, "disagree": 0, "too_close_to_tell": 1}, "on_each_pair's_order": {"agree": 1, "disagree": 0}}, "HSE06 against r²SCAN": {"on_each_member's_sign": {"agree": 2, "disagree": 0}, "on_each_pair's_order": {"agree": 1, "disagree": 0}, "mean_difference": -0.005, "mean_absolute_difference_as_percent_of_the_mean_size": 7.7, "mean_absolute_difference_in_changes_between_members_as_percent_of_their_mean_size": 7.7}, "PBEsol against r²SCAN": {"on_each_member's_sign": {"agree": 1, "disagree": 0, "too_close_to_tell": 1}, "on_each_pair's_order": {"agree": 1, "disagree": 0}, "mean_difference": 0.0, "mean_absolute_difference_as_percent_of_the_mean_size": 10.3, "mean_absolute_difference_in_changes_between_members_as_percent_of_their_mean_size": 10.3}}}]}